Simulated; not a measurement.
{"formula": "MgHf4Co5", "space_group": "P4/mmm", "property": "magnetic moments under pressure", "method": {"name": "r²SCAN, from cells of slightly less and more volume with the shape and atoms relaxed, at 0 K", "program": "dft", "known_error": "In our tests of r²SCAN on three strongly magnetic metals, the net moment's fall with pressure was within 12% of the measured one in two of them, but three times too small in YFe₂, and in 29 crystals whose d ln m/d ln V was 1 or more, another meta-GGA found no magnetic order in half, and typically differed by a factor of two in the rest."}, "notes": ["The values leave out spin–orbit coupling.", "The remaining notes are on the crystal's structure and ground state.", "r²SCAN puts the magnetic metals Cr, Fe and Co too low in energy beside many of their compounds, so one that has been made can seem unstable, most of all where that element is among its competing phases.", "r²SCAN can give a metal moments that are too large, or that the real one lacks, and can choose the wrong order."], "caution": "The crystal's structure or ground state is in some doubt; see the notes after the results.", "structure": {"cell": {"a": 3.164, "c": 15.585}, "sites": [["Mg", "1a", 0, 0, 0], ["Hf", "2g", 0, 0, 0.1938], ["Hf", "2g", 0, 0, 0.3979], ["Co", "1d", 0.5, 0.5, 0.5], ["Co", "2h", 0.5, 0.5, 0.1037], ["Co", "2h", 0.5, 0.5, 0.298]], "relaxed_in": "r²SCAN", "starting_structure": "a calculated one from the Alexandria database"}, "values": {"log_moment_slope_with_log_volume": 1.47, "hydrostatic_bulk_modulus_GPa": 130}, "ground_state": {"method": "r²SCAN", "program": "dft", "energy_above_hull_meV_per_atom": 28, "magnetic_order": "antiferromagnetic", "kind_of_order_is_decided_in_this_method": false}, "notes_on_the_results": {"notes": ["With 2% less and more volume (steps of 0.02 in ln V), and the shape and atoms relaxed, in the same magnetic order, the pressure changes by +2.70 and −2.49 GPa, which is a bulk modulus of 130 GPa. Each 1% of volume changes a by 0.31% and c by 0.38%.", "The integral of the spin density's size, which is 0.90 μB per atom, changes by −2.98% when squeezed and by +2.88% when stretched, so d ln m/d ln V is 1.47.", "The remaining notes are on the crystal's structure and ground state.", "The magnetic order is undecided, since the lowest states are too close to rank with confidence."]}, "run_times": {"this_property": ["r²SCAN relaxation in a fixed cell, 7 runs (20 atoms, 288 k-points, spin-polarised): from 54 s (1 step) to 2.1 min (4 steps) on 16 vCPUs (Intel Xeon), summing to 10 min."]}}